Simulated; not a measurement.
{"formula": "Na6FeH8", "space_group": "Fm-3m", "property": "relaxed structure and formation energy", "method": {"name": "r²SCAN", "program": "dft", "known_error": "On compounds other than oxides and halides in our tests, it missed measured formation enthalpies by 0.06 eV per atom and volumes by 1.6% on average. Its competing phases and elements may have used any of our builds. Put on one zero, their energies agreed within 0.13 meV per atom in nine of ten, but about one magnetic run in fifty ended in another state."}, "notes": ["A learned potential took the relaxation's first steps, and DFT finished it. No distortion of lower symmetry was looked for, except any that an order of spins or orbitals brings, so the crystal may be unstable against one.", "The hull is built from a list of measured and predicted phases of these elements, in the same method. Most of those were relaxed by a learned potential and then loosely by DFT, which in a few left the potential's cell as it was.", "In our tests the cohesive energies of 22 transition metals missed by 0.4 eV per atom on average, and a compound carries its elements' errors in proportion.", "The formation energy leaves out zero-point energy, which matters with so much hydrogen.", "A label such as H1 counts that element's sites, in the structure's order.", "The formation energy is relative to bcc Na, ferromagnetic bcc Fe and H₂ molecules.", "Our list of phases has no other structure of this formula, so none was compared.", "r²SCAN puts the magnetic metals Cr, Fe and Co too low in energy beside many of their compounds, so this crystal's energy above the hull may be too high."], "values": {"formation_energy_eV_per_atom": -0.206, "energy_above_hull_meV_per_atom": 49, "cohesive_energy_eV_per_atom": 2.19, "band_gap_eV": 0.88, "gap_is_direct": true, "least_direct_gap_eV": 0.88, "density_g_per_cm3": 1.81, "volume_Å3_per_atom": 12.38, "magnetic_order": "none", "dimensions_of_bonding": 3, "is_polar": false, "nearest_neighbours_Å": {"Fe–H": 1.67, "Na–H": 2.26}, "neighbours": {"Na": "6 H (2 at 2.26 and 4 at 2.34 Å)", "Fe": "6 H at 1.67 Å [FeH₆ octahedron]", "H1": "6 Na at 2.26 Å", "H2": "1 Fe at 1.67 Å and 4 Na at 2.34 Å"}, "shortest_distances_of_other_pairs_Å": {"Na–Na": 3.2, "Na–Fe": 3.2}, "lowest_mixture_of_other_formulas": [{"formula": "NaH", "space_group": "Fm-3m", "share_of_atoms": 0.6, "formation_energy_eV_per_atom": -0.288, "structure_is_from": "the Materials Project"}, {"formula": "Na3FeH7", "space_group": "P4_2/mnm", "share_of_atoms": 0.367, "formation_energy_eV_per_atom": -0.223, "structure_is_from": "OQMD"}, {"formula": "Fe", "share_of_atoms": 0.033}], "energy_above_that_mixture_meV_per_atom": 49}, "structure": {"cell": {"a": 9.056}, "sites": [["Na", "24d", 0, 0.25, 0.25], ["Fe", "4a", 0, 0, 0], ["H", "8c", 0.25, 0.25, 0.25], ["H", "24e", 0.1846, 0, 0]], "relaxed_in": "r²SCAN", "before_relaxation": {"source": "a calculated one, made by putting other elements into a structure from the Materials Project or the Crystallography Open Database and relaxing it with the learned potential PET-OMat", "space_group": "Fm-3m", "cell": {"a": 9.138}, "sites": [["Na", "24d", 0, 0.25, 0.25], ["Fe", "4a", 0, 0, 0], ["H", "8c", 0.25, 0.25, 0.25], ["H", "24e", 0.181, 0, 0]]}}, "notes_on_the_results": {"notes": ["Through its 6 H, Na shares edges with 8 Na and 2 Fe, and corners with 6 Na (Na–H–Na 151 to 180°). Through its 6 H, Fe shares edges with 12 Na.", "No moments survive from a start with parallel spins.", "The band gap is direct, at X.", "At its size, the gap in r²SCAN is typically 20 to 40% too narrow, by our tests, and can be under half the real one."]}, "run_times": {"relaxation_and_ground_state": ["The learned potential PET-OMat, first guess at the structure, which DFT may not use (15 atoms): 8 s on 4 vCPUs (Intel Xeon).", "r²SCAN single point, 2 runs (15 atoms): 5 s (6×6×6 k-mesh) and 12 s (4×4×4 k-mesh, spin-polarised) on 4 vCPUs (Intel Xeon).", "r²SCAN relaxation (15 atoms, 5×5×5 k-mesh, 5 steps): 8 s on 4 vCPUs (Intel Xeon 6975P-C).", "r²SCAN single point with band energies, 3 runs (15 atoms, 5×5×5 k-mesh): from 4 s (bands at 11 k-points) to 9 s (bands at 47 k-points) on 4 vCPUs, summing to 18 s.", "Together these used 3.4 vCPU-minutes."]}}